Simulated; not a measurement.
{"material": "Ag(111) on ZnTiO₃(10−14) (ilmenite structure)", "family": "metal films on oxides and halides", "design": {"metal": "Ag(111)", "substrate": "ZnTiO3(10-14)"}, "interface": "Ag(111) on ZnTiO₃(10−14) (ilmenite structure)", "metal_structure": "fcc", "model": "A clean film on a clean face, at 0 K. It is strained to a common cell with at least six of its atoms to a layer, and never to a smaller one or a multiple of that, even where the two lattices match, so it usually meets the face at many different sites. The work of adhesion is the work to part them, or twice the metal's surface energy if that is less. The contact angle follows from it by the Young–Dupré equation.", "method": "r²SCAN+rVV10 with PAW at 450 eV, in the DFT code. The learned potential PET-MAD searched for the face's reconstruction and the film's placing, and DFT relaxed the lowest that it found, with the ceramic's lower half held and the film's outer layers rigid. There is no dipole correction. Each material's crystal and surface energy, and an insulator's band edges, were calculated once beforehand, and aren't among this design's timed runs.", "check_against_measurements": {"summary": "The work of adhesion was compared with published wetting, mostly read at second hand (Harding 1970, Ogino 1973, Li 1992, Gladkikh 2015, and others). Nearly all is of liquid drops, whose works were divided by 0.78, the median ratio of the liquids' measured tensions to the calculated surface energies. On 46 pairs, changes were 0.73 J/m² off, against 0.84 for predicting none, but changes of substrate alone were no better than predicting none, and Fe, Co and Ni on silica came out about 1 J/m² too low. So the least change is supported only for a change of metal. A single contact angle, fitted to all pairs, does better, at 0.60. Pairs that reacted in the laboratory were left out, though some are allowed here, such as Ti on MgO. The angle was not scored, and the height and the barrier are unchecked. Three pairs that were found later, on Y₂O₃ and BaTiO₃, were missed by 0.4 to 0.6 J/m², and leave those figures nearly as they are. Only 16 of the listed crystals were compared, so the rest are unchecked, as are films of Sb, Bi and compounds.", "properties": {"work of adhesion": {"bar": "missed, with an error in a change of 0.73 J/m² where at most 0.45 was allowed, and 73% of signs right where 80% were needed", "least_change_taken_as_resolved": "0.8 J/m²"}}, "failed": {"a work of adhesion's change between two substrates": "an error in a change of 0.68 J/m², against a bar of 0.45 and 0.60 for predicting no change"}}, "warnings": ["There is no Hubbard U, and no spin unless the metal is a magnet, so electrons that pass to the oxide's cations are poorly described."], "work_of_adhesion_J_per_m2": 0.78, "work_to_part_J_per_m2": 0.78, "work_to_part_before_sides_relax_J_per_m2": 1.05, "work_to_part_by_PET_MAD_J_per_m2": 0.42, "given_back_as_sides_relax_J_per_m2": {"film": 0.05, "ceramic": 0.23}, "contact_angle_degrees": 112, "metal_surface_energy_J_per_m2": 1.24, "ceramic_surface_energy_mean_of_both_faces_J_per_m2": 1.14, "first_layer_above_highest_ceramic_atom_angstrom": 1.78, "first_layer_to_nearest_ceramic_atom": {"Ag–O": {"least_angstrom": 2.14, "mean_angstrom": 2.7, "film_atoms": 10, "film_atoms_near_the_least": 4, "near_means_within_angstrom": 0.35}, "Ag–Ti": {"least_angstrom": 3.18, "mean_angstrom": 3.59, "film_atoms": 10, "film_atoms_near_the_least": 6, "near_means_within_angstrom": 0.35}, "Ag–Zn": {"least_angstrom": 2.77, "mean_angstrom": 3.45, "film_atoms": 10, "film_atoms_near_the_least": 3, "near_means_within_angstrom": 0.35}}, "in_the_top_angstrom_of_a_cell_of_the_bare_face": "3 O and 1 Ti", "area_angstrom2": 75.3, "film_principal_strains": [0.0327, 0.0137], "angle_as_laid_between_film_shortest_in_plane_bond_and_face_shortest_repeat_degrees": 30.5, "k_mesh": [5, 2, 1], "electron_barrier_with_HSE06_edges_eV": 1.29, "ceramic_HSE06_gap_on_its_mesh_eV": 4.86, "barrier_range_over_the_middle_atoms_eV": 0.19, "barrier_definition": "The bulk's HSE06 conduction edge, lined up on the electrostatic potential at the slab's middle atoms, less the slab's r²SCAN+rVV10 Fermi level. The range is the span of those atoms' line-ups. That span is between single sites of a thin, relaxed slab, and isn't the mean's error. In 173 test designs the innermost atoms alone moved the mean by at most about 0.25 eV.", "bulk_HSE06_and_r2SCAN_edges_seconds_on_16_CPUs": 42, "crystals": ["ZnTiO₃ is indexed in R-3, with a = 5.060 Å, c = 13.821 Å, as DFT relaxed it. It started from the Materials Project's entry mp-14142, which PET-MAD relaxed first."], "structure_relaxed_by_PET_MAD": {"cell_angstrom": [[-2.845, 4.184, 0.0], [-12.305, -8.368, 0.0], [0.0, 0.0, 30.593]], "elements": ["O", "O", "O", "O", "O", "O", "Ti", "Ti", "Zn", "Zn", "Zn", "Zn", "Ti", "Ti", "O", "O", "O", "O", "O", "O", "O", "O", "O", "O", "O", "O", "Ti", "Ti", "Zn", "Zn", "Zn", "Zn", "Ti", "Ti", "O", "O", "O", "O", "O", "O", "O", "O", "O", "O", "O", "O", "Ti", "Ti", "Zn", "Zn", "Zn", "Zn", "Ti", "Ti", "O", "O", "O", "O", "O", "O", "O", "O", "O", "O", "O", "O", "Ti", "Ti", "Zn", "Zn", "Zn", "Zn", "Ti", "Ti", "O", "O", "O", "O", "O", "O", "Ag", "Ag", "Ag", "Ag", "Ag", "Ag", "Ag", "Ag", "Ag", "Ag", "Ag", "Ag", "Ag", "Ag", "Ag", "Ag", "Ag", "Ag", "Ag", "Ag", "Ag", "Ag", "Ag", "Ag", "Ag", "Ag", "Ag", "Ag", "Ag", "Ag", "Ag", "Ag", "Ag", "Ag", "Ag", "Ag", "Ag", "Ag", "Ag", "Ag"], "positions_angstrom": [[-6.802, -0.407, 5.5], [-12.955, -4.591, 5.5], [-3.359, 2.969, 6.198], [-9.512, -1.215, 6.198], [-4.356, -2.062, 6.19], [-10.509, -6.246, 6.19], [-8.301, 0.17, 6.454], [-14.453, -4.013, 6.454], [-5.315, 2.352, 6.655], [-11.468, -1.832, 6.655], [-2.583, 1.361, 7.048], [-8.736, -2.823, 7.048], [-5.7, -1.007, 6.8], [-11.852, -5.19, 6.8], [-6.77, -2.7, 7.012], [-12.923, -6.884, 7.012], [-4.623, 0.599, 7.207], [-10.775, -3.585, 7.207], [-7.396, -0.216, 7.992], [-13.548, -4.4, 7.992], [-2.479, -0.523, 8.17], [-8.632, -4.707, 8.17], [-5.168, -1.37, 8.869], [-11.32, -5.554, 8.869], [-3.055, 1.973, 8.982], [-9.208, -2.211, 8.982], [-4.18, 0.177, 9.166], [-10.333, -4.007, 9.166], [-7.226, -1.888, 9.307], [-13.379, -6.072, 9.307], [-7.356, 1.056, 9.562], [-13.509, -3.128, 9.562], [-4.332, 3.15, 9.673], [-10.484, -1.034, 9.673], [-5.409, 1.385, 9.889], [-11.561, -2.799, 9.889], [-0.46, 0.512, 9.955], [-6.612, -3.672, 9.955], [-3.132, -0.254, 10.688], [-9.285, -4.438, 10.688], [-7.249, -0.639, 10.953], [-13.409, -4.825, 10.939], [-3.771, 2.745, 11.652], [-9.912, -1.436, 11.654], [-4.988, -2.298, 11.725], [-11.15, -6.484, 11.716], [-6.056, -4.067, 11.926], [-12.218, -8.253, 11.918], [-3.028, -1.99, 11.984], [-9.19, -6.173, 11.974], [-3.14, 0.958, 12.238], [-9.285, -3.222, 12.229], [-6.22, -1.112, 12.436], [-12.391, -5.303, 12.422], [-1.191, 1.297, 12.639], [-7.333, -2.88, 12.644], [-5.219, 0.448, 12.755], [-11.392, -3.734, 12.741], [-7.924, -0.366, 13.488], [-14.081, -4.559, 13.461], [-2.994, -0.721, 13.604], [-9.152, -4.887, 13.568], [-5.744, -1.52, 14.428], [-11.925, -5.708, 14.416], [-3.622, 1.795, 14.593], [-9.814, -2.366, 14.594], [-4.709, 0.081, 14.737], [-10.903, -4.083, 14.706], [-1.668, 1.984, 14.588], [-7.851, -2.177, 14.573], [-5.106, -3.281, 15.066], [-11.273, -7.478, 15.032], [-2.074, -1.11, 15.113], [-8.253, -5.258, 15.096], [-5.997, 1.167, 15.436], [-12.199, -3.037, 15.445], [-0.928, 0.323, 15.428], [-7.125, -3.813, 15.441], [-3.611, -0.499, 16.121], [-9.799, -4.683, 16.043], [-5.1, 1.566, 18.131], [-2.421, 0.372, 18.098], [-7.55, -0.145, 18.021], [-4.925, -1.409, 18.062], [-9.943, -1.776, 18.171], [-7.305, -3.034, 17.984], [-12.521, -3.444, 18.037], [-9.819, -4.696, 18.238], [-14.928, -5.1, 17.997], [-12.321, -6.368, 18.056], [-3.216, -1.179, 20.402], [-3.398, 1.757, 20.393], [-5.651, -2.879, 20.377], [-5.858, 0.051, 20.402], [-8.112, -4.521, 20.426], [-8.276, -1.628, 20.417], [-10.61, -6.225, 20.416], [-10.817, -3.277, 20.424], [-13.061, -7.886, 20.398], [-13.253, -4.946, 20.381], [-4.172, 0.226, 22.74], [-1.519, -1.029, 22.74], [-6.634, -1.447, 22.74], [-3.98, -2.702, 22.74], [-9.094, -3.121, 22.74], [-6.441, -4.376, 22.74], [-11.555, -4.794, 22.74], [-8.902, -6.049, 22.74], [-14.016, -6.468, 22.74], [-11.363, -7.723, 22.74], [-5.121, 1.621, 25.093], [-2.468, 0.366, 25.093], [-7.582, -0.052, 25.093], [-4.929, -1.308, 25.093], [-10.043, -1.726, 25.093], [-7.39, -2.981, 25.093], [-12.504, -3.4, 25.093], [-9.851, -4.655, 25.093], [-14.965, -5.073, 25.093], [-12.312, -6.328, 25.093]]}, "structure_relaxed_by_DFT": {"cell_angstrom": [[-2.845, 4.184, 0.0], [-12.305, -8.368, 0.0], [0.0, 0.0, 30.593]], "elements": ["O", "O", "O", "O", "O", "O", "Ti", "Ti", "Zn", "Zn", "Zn", "Zn", "Ti", "Ti", "O", "O", "O", "O", "O", "O", "O", "O", "O", "O", "O", "O", "Ti", "Ti", "Zn", "Zn", "Zn", "Zn", "Ti", "Ti", "O", "O", "O", "O", "O", "O", "O", "O", "O", "O", "O", "O", "Ti", "Ti", "Zn", "Zn", "Zn", "Zn", "Ti", "Ti", "O", "O", "O", "O", "O", "O", "O", "O", "O", "O", "O", "O", "Ti", "Ti", "Zn", "Zn", "Zn", "Zn", "Ti", "Ti", "O", "O", "O", "O", "O", "O", "Ag", "Ag", "Ag", "Ag", "Ag", "Ag", "Ag", "Ag", "Ag", "Ag", "Ag", "Ag", "Ag", "Ag", "Ag", "Ag", "Ag", "Ag", "Ag", "Ag", "Ag", "Ag", "Ag", "Ag", "Ag", "Ag", "Ag", "Ag", "Ag", "Ag", "Ag", "Ag", "Ag", "Ag", "Ag", "Ag", "Ag", "Ag", "Ag", "Ag"], "positions_angstrom": [[-6.802, -0.407, 5.5], [-12.955, -4.591, 5.5], [-3.359, 2.969, 6.198], [-9.512, -1.215, 6.198], [-4.356, -2.062, 6.19], [-10.509, -6.246, 6.19], [-8.301, 0.17, 6.454], [-14.453, -4.013, 6.454], [-5.315, 2.352, 6.655], [-11.468, -1.832, 6.655], [-2.583, 1.361, 7.048], [-8.736, -2.823, 7.048], [-5.7, -1.007, 6.8], [-11.852, -5.19, 6.8], [-6.77, -2.7, 7.012], [-12.923, -6.884, 7.012], [-4.623, 0.599, 7.207], [-10.775, -3.585, 7.207], [-7.396, -0.216, 7.992], [-13.548, -4.4, 7.992], [-2.479, -0.523, 8.17], [-8.632, -4.707, 8.17], [-5.168, -1.37, 8.869], [-11.32, -5.554, 8.869], [-3.055, 1.973, 8.982], [-9.208, -2.211, 8.982], [-4.18, 0.177, 9.166], [-10.333, -4.007, 9.166], [-7.226, -1.888, 9.307], [-13.379, -6.072, 9.307], [-7.356, 1.056, 9.562], [-13.509, -3.128, 9.562], [-4.332, 3.15, 9.673], [-10.484, -1.034, 9.673], [-5.409, 1.385, 9.889], [-11.561, -2.799, 9.889], [-0.46, 0.512, 9.955], [-6.612, -3.672, 9.955], [-3.132, -0.254, 10.688], [-9.285, -4.438, 10.688], [-7.241, -0.657, 10.931], [-13.409, -4.842, 10.911], [-3.766, 2.732, 11.608], [-9.906, -1.447, 11.612], [-4.984, -2.33, 11.678], [-11.152, -6.514, 11.662], [-6.037, -4.087, 11.947], [-12.202, -8.273, 11.932], [-3.03, -2.036, 11.967], [-9.197, -6.211, 11.948], [-3.123, 0.964, 12.277], [-9.261, -3.209, 12.267], [-6.224, -1.159, 12.43], [-12.396, -5.345, 12.405], [-1.17, 1.278, 12.623], [-7.306, -2.898, 12.634], [-5.215, 0.402, 12.705], [-11.401, -3.776, 12.672], [-7.892, -0.38, 13.468], [-14.055, -4.564, 13.437], [-2.983, -0.78, 13.539], [-9.168, -4.93, 13.486], [-5.699, -1.567, 14.402], [-11.9, -5.748, 14.378], [-3.557, 1.744, 14.424], [-9.778, -2.408, 14.428], [-4.655, 0.025, 14.662], [-10.872, -4.119, 14.618], [-1.614, 1.976, 14.668], [-7.813, -2.135, 14.68], [-5.089, -3.341, 15.197], [-11.256, -7.528, 15.112], [-2.035, -1.202, 15.03], [-8.243, -5.328, 14.998], [-5.866, 1.17, 15.416], [-12.133, -3.03, 15.373], [-0.922, 0.245, 15.373], [-7.178, -3.873, 15.366], [-3.564, -0.524, 16.045], [-9.775, -4.7, 15.94], [-5.076, 1.527, 17.855], [-2.374, 0.378, 17.869], [-7.554, -0.234, 17.72], [-4.935, -1.519, 17.791], [-9.948, -1.832, 17.92], [-7.324, -3.094, 17.748], [-12.53, -3.472, 17.793], [-9.804, -4.743, 18.083], [-14.895, -5.112, 17.696], [-12.293, -6.369, 17.781], [-3.205, -1.212, 20.109], [-3.401, 1.744, 20.101], [-5.63, -2.925, 20.104], [-5.845, 0.008, 20.1], [-8.066, -4.549, 20.174], [-8.254, -1.672, 20.137], [-10.636, -6.278, 20.166], [-10.831, -3.289, 20.164], [-13.052, -7.916, 20.124], [-13.246, -4.986, 20.102], [-4.161, 0.201, 22.437], [-1.508, -1.054, 22.437], [-6.622, -1.472, 22.437], [-3.969, -2.728, 22.437], [-9.083, -3.146, 22.437], [-6.43, -4.401, 22.437], [-11.544, -4.82, 22.437], [-8.891, -6.075, 22.437], [-14.005, -6.493, 22.437], [-11.352, -7.748, 22.437], [-5.109, 1.596, 24.79], [-2.456, 0.341, 24.79], [-7.57, -0.078, 24.79], [-4.917, -1.333, 24.79], [-10.031, -1.751, 24.79], [-7.378, -3.006, 24.79], [-12.492, -3.425, 24.79], [-9.839, -4.68, 24.79], [-14.953, -5.098, 24.79], [-12.3, -6.354, 24.79]]}, "run_times": ["search of a film's placings with PET-MAD (120 atoms): 38 s on 16 vCPUs (Intel Xeon).", "r²SCAN+rVV10 relaxation of a slab, 5 runs (40 to 120 atoms): 85 to 692 s each on 16 vCPUs (AMD EPYC, Intel Xeon).", "r²SCAN+rVV10 levels of a slab (120 atoms): 96 s on 16 vCPUs (AMD EPYC)."]}